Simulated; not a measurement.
{"formula": "Sr3Ca5Mn7TiO24", "space_group": "Cm", "property": "effective masses", "method": {"name": "r²SCAN+U without spin–orbit coupling or phonons, as the bare bands' conductivity masses, averaged over each edge's carriers at 300 K", "program": "The DFT code and BoltzTraP2 26.3.1", "known_error": "We have no test on magnets, whose masses depend strongly on the functional and the U."}, "notes": ["A carrier's mass is the harmonic mean over directions.", "The distance to the next band is the least at one k-point, among the states within 0.1 eV of the edge.", "A density-of-states mass is that of one band with both spins which would hold as many carriers.", "The moments are held in their order, which a real crystal may have lost at 300 K. Another order, even of nearly the same energy, can halve or double a heavy mass.", "The calculated cell is nearly 4 copies of a smaller one. That folds the bands, so the next band can be the same one, brought from another wavevector.", "These masses can depend strongly on the U, and with the same U two codes differed by a quarter in one of our tests. Real carriers in such a crystal may hop as small polarons, which are left out.", "The remaining notes are on the crystal's structure and ground state.", "In our tests on oxides, the gap in r²SCAN with a U missed measured ones by 0.5 eV on average, and was about as often too wide as too narrow.", "r²SCAN+U can choose the wrong magnetic order, or give one to a crystal that really has none."], "caution": "Some of these results are doubtful; see the notes after them.", "structure": {"cell": {"a": 10.671, "b": 10.68, "c": 7.515, "beta": 90.01}, "sites": [["Sr", "2a", 0, 0, 0], ["Sr", "4b", 0.2471, 0.2486, -0.0029], ["Ca", "2a", -0.0008, 0, 0.5188], ["Ca", "2a", 0.4953, 0, 0.5019], ["Ca", "2a", 0.4943, 0, 1.0194], ["Ca", "4b", 0.2481, 0.2475, 0.5001], ["Mn", "2a", 0.2464, 0, 0.2543], ["Mn", "2a", 0.2489, 0, 0.7468], ["Mn", "2a", 0.7456, 0, 0.7475], ["Mn", "4b", 0.4971, 0.2502, 0.2542], ["Mn", "4b", 0.4971, 0.2483, 0.7466], ["Ti", "2a", 0.7485, 0, 0.2552], ["O", "2a", 0.2195, 0, 0.4989], ["O", "2a", 0.273, 0, -0.0019], ["O", "2a", 0.7155, 0, 0.9939], ["O", "2a", 0.7779, 0, 0.5035], ["O", "4b", 0.1192, 0.3731, 0.2846], ["O", "4b", 0.123, 0.3732, 0.7057], ["O", "4b", 0.1238, 0.1267, 0.2305], ["O", "4b", 0.1224, 0.1253, 0.7658], ["O", "4b", 0.3719, 0.3745, 0.7753], ["O", "4b", 0.3723, 0.3715, 0.2241], ["O", "4b", 0.3726, 0.1237, 0.2804], ["O", "4b", 0.3713, 0.1252, 0.7146], ["O", "4b", 0.5005, 0.22, -0.0025], ["O", "4b", 0.4896, 0.2809, 0.499]], "relaxed_in": "r²SCAN+U (U = 1.7 eV on Mn and 1.4 eV on Ti)", "starting_structure": "a calculated one from the Materials Project"}, "values": {"electron_mass_mₑ": 0.51, "electron_masses_by_direction_mₑ": {"along c": 0.35, "along a": 0.67, "along b": 0.67}, "electron_density_of_states_mass_mₑ": 1.5, "effective_density_of_conduction_states_at_300_K_per_cm3": 4.5e+19, "distance_to_the_next_conduction_band_of_its_spin_eV": 0.0, "distance_to_the_conduction_bottom_of_the_other_spin_eV": 0.0, "hole_mass_mₑ": 1.4, "hole_masses_by_direction_mₑ": {"along a": 0.96, "along b": 0.96, "along c": 14}, "hole_density_of_states_mass_mₑ": 1.4, "effective_density_of_valence_states_at_300_K_per_cm3": 4.1e+19, "distance_to_the_next_valence_band_of_its_spin_eV": 0.05, "distance_to_the_valence_top_of_the_other_spin_eV": 0.04}, "ground_state": {"method": "r²SCAN+U", "program": "dft", "energy_above_hull_meV_per_atom": 38, "magnetic_order": "ferrimagnetic", "kind_of_order_is_decided_in_this_method": false}, "notes_on_the_results": {"notes": ["The gap of these bands, 1.00 eV, is well under HSE06's, 2.04, but HSE06 can overstate the gaps of such compounds, so either may be the nearer.", "The remaining notes are on the crystal's structure and ground state.", "Started from a learned potential's guess instead, DFT relaxes the crystal into another form, with space group Cm and 10.69 Å³ per atom, which is 3 meV per atom lower.", "The magnetic order is undecided, since the lowest states are too close to rank with confidence."]}, "run_times": {"this_property": ["r²SCAN+U single point with band energies, 8 runs (40 atoms, 96 k-points, spin-polarised): from 3.9 min (bands at 44 k-points) to 17 min (bands at 264 k-points) on 16 vCPUs (Intel Xeon), summing to 76 min.", "BoltzTraP2, band interpolation and Boltzmann transport (40 atoms, 22 bands, 778 irreducible k-points): 33 s on 4 vCPUs (AMD EPYC).", "Together these used 20 vCPU-hours."]}}